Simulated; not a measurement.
{"formula": "Sr4Cu2O7", "space_group": "P2_1/c", "property": "quasiparticle band gap", "method": {"name": "G₀W₀ from r²SCAN with the DFT code's correction for the incomplete basis, without phonons or spin–orbit coupling, but for the values that name the coupling", "program": "The DFT code, with the basis correction from", "known_error": "In our tests on 40 compounds of Cu, G₀W₀ from r²SCAN with the basis correction and the self-energy's diagonal alone missed 26 measured band gaps by 0.3 eV on average (by 14% in the median) and by 0.8 at worst, and was too wide in 6 and too narrow in 20. It lay from 0.19 eV below to 0.78 eV above the 14 measured optical gaps, which excitons can lower, and differed from them by 7% in the median. Spin–orbit coupling was included in those tests."}, "notes": ["For the gap with spin–orbit coupling, each band edge is moved as the coupling moves it in r²SCAN.", "Coordinates of k are in the reciprocal axes of the conventional cell."], "values": {"band_gap_eV": 1.9, "gap_type": "indirect", "valence_top_at": "Γ", "conduction_bottom_at": "near k = (0, 0.4, 0)", "least_direct_gap_eV": 2.04, "least_direct_gap_at": "Γ", "numerical_error_eV": 0.25, "quasiparticle_weight_at_valence_top": 0.67, "quasiparticle_weight_at_conduction_bottom": 0.66, "gap_between_the_same_states_in_r²SCAN_eV": 1.09, "gap_between_the_same_states_with_bare_exchange_eV": 8.7, "band_gap_with_spin_orbit_eV": 1.89, "least_direct_gap_with_spin_orbit_eV": 2.03}, "structure": {"cell": {"a": 6.711, "b": 5.449, "c": 10.74, "beta": 113.7}, "sites": [["Sr", "4e", 0.2876, 0.2247, 0.2051], ["Sr", "4e", 0.2876, 0.7339, 0.4397], ["Cu", "4e", 0.0006, 0.2437, 0.3831], ["O", "2a", 0, 0, 0], ["O", "4e", 0.0007, 0.5066, 0.7749], ["O", "4e", 0.3081, 0.7277, 0.1892], ["O", "4e", 0.3092, 0.2361, 0.4646]], "relaxed_in": "r²SCAN", "starting_structure": "a calculated one from the Materials Project"}, "ground_state": {"method": "r²SCAN", "program": "dft", "energy_above_hull_meV_per_atom": 0, "band_gap_eV": 1.09, "magnetic_order": "none"}, "notes_on_the_results": {"notes": ["On 18 k-points, with the screening and the empty bands cut off at 100 eV, G₀W₀'s gap is an unconverged 1.99 eV between the final edge states. Extrapolating the mesh, from 8 and 18 points, changes that by −0.01 eV. The DFT code's own correction for the incomplete basis, taken from two further runs on that finer mesh, one without it and one with it and with the program's own choice of bands and screening cutoff, changes it by −0.08 eV. The numerical error is about ±0.25 eV, mostly from the basis. The basis's share of that error isn't measured for this crystal, but is taken as 40% of the correction, and at least 0.25 eV.", "The compact d levels of Cu converge very slowly with the basis in GW, so where they form a band edge, the gap rests on the DFT code's correction for that basis, and may be off by a few tenths of an eV.", "Spin–orbit coupling changes r²SCAN's gap by under 0.02 eV.", "As is usual, this G₀W₀ takes only the self-energy's diagonal, and linearises the quasiparticle equation. The weights Z are from the runs without the basis correction.", "The DFT code gives the quasiparticle levels and their correction for the basis, and our own scripts extrapolate them in k-points and interpolate them onto a denser mesh of k-points."]}, "run_times": {"this_property": ["G₀W₀@r²SCAN quasiparticle energies with their ground state (26 atoms, 8 k-points, 937 bands, 100 eV screening cutoff): 1.7 min on 4 vCPUs (Intel Xeon).", "G₀W₀@r²SCAN quasiparticle energies with their ground state (26 atoms, 18 k-points, 937 bands, 100 eV screening cutoff): 40 s on 16 vCPUs (AMD EPYC).", "r²SCAN single point with band energies, 2 runs (26 atoms, 36 k-points): 20 s (bands at 6 k-points) and 36 s (bands at 2 k-points) on 4 vCPUs.", "G₀W₀@r²SCAN quasiparticle energies without the basis correction, with their ground state (26 atoms, 18 k-points, 937 bands, 100 eV screening cutoff): 97 s on 4 vCPUs (Intel Xeon).", "G₀W₀@r²SCAN quasiparticle energies with the basis correction, with their ground state (26 atoms, 18 k-points, 599 bands, 101 eV screening cutoff): 93 s on 4 vCPUs (Intel Xeon).", "r²SCAN+SOC single point with band energies (26 atoms, 36 k-points, with a search for the band edges over many further k-points): 40 s on 16 vCPUs (AMD EPYC).", "Together these used 44 vCPU-minutes."]}}